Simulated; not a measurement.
{"formula": "Y4ZnN3", "space_group": "P6_3/mmc", "property": "magnetic ground state among collinear orders", "method": {"name": "r²SCAN", "program": "dft", "known_error": "On metals with no moment on V to Ni or in an f shell in our tests, it told rightly whether a magnet has a net moment or is an antiferromagnet in 4 of 7, gave moments to 7 of 18 that have no magnetic order, and made weak magnets' moments several times too large. Its competing phases and elements may have used one too. Put on one zero, their energies agreed within 0.13 meV per atom in nine of ten, but about one magnetic run in fifty ended in another state."}, "notes": ["The moments are spins alone, and a site's is that within a sphere whose radius is about 0.4 of its atom's shortest bond.", "A label such as Y1 counts that element's sites, in the structure's order."], "caution": "Some of these results are doubtful; see the notes after them.", "structure": {"cell": {"a": 3.477, "c": 26.244}, "sites": [["Y", "4e", 0, 0, 0.1582], ["Y", "4f", "1/3", "2/3", 0.0525], ["Zn", "2c", "1/3", "2/3", 0.25], ["N", "2a", 0, 0, 0], ["N", "4f", "1/3", "2/3", 0.6097]], "relaxed_in": "r²SCAN", "starting_structure": "a calculated one from the Open Quantum Materials Database"}, "values": {"magnetic_order": "ferromagnetic", "kind_of_order_is_decided_in_this_method": false, "net_moment_μB_per_formula_unit": 0.66, "magnetisation_T": 0.056, "site_moments_μB": {"Y1": 0.06, "Zn": 0.11}, "spin_polarisation_at_fermi_level_percent": -28, "list_of_orders": [{"order": "parallel spins", "energy_meV_per_magnetic_atom": 0}, {"order": "no moments", "energy_meV_per_magnetic_atom": 16.5}]}, "ground_state": {"method": "r²SCAN", "program": "dft", "energy_above_hull_meV_per_atom": 97}, "notes_on_the_results": {"notes": ["By their coarse meshes of k-points, the list's energies can be several meV off.", "The polarisation is averaged over about 0.1 eV, and is negative since it favours the minority spin.", "The magnetic order is undecided, since no order with opposed spins was tried. The values are for parallel spins. DFT often gives a metal weak moments that the real one lacks, so this one's may not be real.", "This is the lowest state found from two collinear starts. The list's distances and energies, per magnetic atom, are from rougher runs with fewer k-points, on the structure relaxed from parallel spins. With the two compared states relaxed and with the full k-points, the best other state lies 10.7 meV per magnetic atom higher. The atoms that count as magnetic here are half of the Y and all of the Zn."]}}